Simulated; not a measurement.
{"formula": "BaSr2CaRh", "space_group": "P4/mmm", "property": "plasma frequency and Fermi velocity", "method": {"name": "r²SCAN", "program": "The DFT code and BoltzTraP2 26.3.1", "known_error": "In our tests on 28 metals, its plasma frequencies missed the measured ones by 13% in the median and were mostly too high, most of all in the magnets Fe and FeSn, at 1.7 and 2.6 times the measured."}, "notes": ["BoltzTraP2 interpolated the bands from 252 irreducible k-points. The sums over the Fermi surface are at 300 K, without spin–orbit coupling. The plasma frequency is Drude's, unscreened. All electrons are taken to have one mean free path λ, which isn't calculated. Correlations that make electrons heavier are left out.", "These are the figures of the magnetic order that is given, and can change much with that order.", "The remaining notes are on the crystal's structure and ground state.", "r²SCAN can give a metal moments that are too large, or that the real one lacks, and can choose the wrong order."], "caution": "The crystal's structure or ground state is in some doubt; see the notes after the results.", "values": {"plasma_frequency_eV": 2.41, "rms_fermi_velocity_1e5_m_per_s": 4.1, "resistivity_times_mean_free_path_1e-16_ohm_m2": 37.1, "lowest_plasma_frequency_eV": 2.33, "highest_plasma_frequency_eV": 2.56, "resistivity_times_mean_free_path_along_best_axis_1e-16_ohm_m2": 32.8, "resistivity_times_mean_free_path_along_worst_axis_1e-16_ohm_m2": 39.8, "spin_polarisation_of_current_percent": -44}, "structure": {"cell": {"a": 6.008, "c": 5.765}, "sites": [["Ba", "1a", 0, 0, 0], ["Sr", "2e", 0, 0.5, 0.5], ["Ca", "1c", 0.5, 0.5, 0], ["Rh", "1d", 0.5, 0.5, 0.5]], "relaxed_in": "r²SCAN", "starting_structure": "a calculated one from the Alexandria database"}, "ground_state": {"method": "r²SCAN", "program": "dft", "energy_above_hull_meV_per_atom": 61, "magnetic_order": "ferromagnetic", "kind_of_order_is_decided_in_this_method": false}, "notes_on_the_results": {"notes": ["The plasma frequency is 2.33 eV in the ab plane and 2.56 along c, with a root mean square of 2.41.", "The resistivity times λ is 39.8 × 10⁻¹⁶ Ω m² in the ab plane and 32.8 along c, with a harmonic mean of 37.1.", "The mean plasma frequency is 1.28 eV for the majority spin and 2.04 eV for the minority spin, which add in squares. In these sums the two spins have 0.19 and 0.36 states per eV and atom, with root-mean-square velocities of 3.70 and 4.30 × 10⁵ m/s. With one relaxation time, the current's spin polarisation is 44%, in favour of the minority spin.", "The remaining notes are on the crystal's structure and ground state.", "The magnetic order is undecided, since the lowest states are too close to rank with confidence."]}, "run_times": {"this_property": ["r²SCAN single point with band energies (5 atoms, 512 k-points, bands at 48 k-points, spin-polarised): 37 s on 4 vCPUs (AMD EPYC).", "r²SCAN single point with band energies, 4 runs (5 atoms, 512 k-points, spin-polarised): from 18 s (bands at 252 k-points) to 25 s (bands at 320 k-points) on 16 vCPUs (AMD EPYC), summing to 84 s.", "BoltzTraP2, band interpolation and Boltzmann transport, 3 runs (5 atoms, 8 bands): from 4 s (48 irreducible k-points) to 6 s (252 irreducible k-points) on 4 vCPUs (AMD EPYC), summing to 14 s.", "Together these used 26 vCPU-minutes."]}}